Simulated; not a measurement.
{"formula": "LiSrBO3", "space_group": "P2_1/c", "property": "relaxed structure and ground state", "method": {"name": "r²SCANh", "program": "dft", "in_general": "The crystal is relaxed with density functional theory in a plane-wave PAW code, using r²SCANh, a hybrid of r²SCAN with a tenth of exact exchange, with spin. DFT starts from a learned potential's guess (PET-MAD or PET-OMat) where that lies near the starting structure, and from the starting structure too where the guess goes far. A few collinear magnetic orders are tried wherever a moment survives, and the relaxation keeps the starting symmetry unless such an order lowers it. All this is at 0 K, for perfectly ordered crystals, without zero-point energy, spin–orbit coupling, a Hubbard U or long-range dispersion forces. Here r²SCAN relaxes each crystal first and searches its magnetic orders. r²SCANh then relaxes it again on a coarser k-mesh, and its energy is corrected to the usual mesh by the change that r²SCAN shows between the two. That leaves an error of about 2 meV per atom in an insulator, and up to 20 in a metal. Where both functionals give a crystal no moments and a gap of over 0.15 eV, and r²SCAN shows that the coarser mesh displaces its structure, that is corrected in the same way."}, "structure": {"cell": {"a": 6.476, "b": 6.682, "c": 7.677, "beta": 122.74}, "sites": [["Li", "4e", 0.0911, 0.0921, 0.1933], ["Sr", "4e", 0.3351, 0.6236, 0.1346], ["B", "4e", 0.2357, 0.1348, 0.9256], ["O", "4e", 0.0584, 0.1119, 0.717], ["O", "4e", 0.2567, 0.5096, 0.562], ["O", "4e", 0.3852, 0.2003, 0.4925]], "relaxed_in": "r²SCANh", "starting_structure": "a measured one from the Crystallography Open Database", "before_relaxation": {"space_group": "P2_1/c", "cell": {"a": 6.48, "b": 6.68, "c": 7.702, "beta": 123.11}, "sites": [["Li", "4e", 0.0928, 0.0914, 0.193], ["Sr", "4e", 0.3344, 0.6238, 0.1324], ["B", "4e", 0.2384, 0.1326, 0.927], ["O", "4e", 0.0618, 0.1105, 0.7178], ["O", "4e", 0.2596, 0.5103, 0.5633], ["O", "4e", 0.3867, 0.2007, 0.494]]}}, "values": {"volume_Å3_per_atom": 11.64, "density_g_per_cm3": 3.65, "formation_energy_eV_per_atom": -2.868, "band_gap_eV": 6.04, "least_direct_gap_eV": 6.29, "magnetic_order": "none"}, "measured": ["Measured at an unlisted temperature: a = 6.480 Å, b = 6.680 Å, c = 7.702 Å and β = 123.11° (Cheng et al., Chemistry of Materials 13, 1841, 2001; COD 4001744). The relaxed volume is 0.1% larger. In the measured cell, the relaxed fractional coordinates put every atom within 0.03 Å of its measured place."], "notes_on_the_results": {"notes": ["Relaxed LiSrBO₃: space group P2_1/c, 24 atoms in the primitive cell, 11.64 Å³ per atom, 3.65 g/cm³", "Neighbours: Li has 5 O at 1.95 to 2.17 Å. Sr has 7 O at 2.50 to 2.70 Å. B has 3 O (1 at 1.37 and 2 at 1.38 Å). O1 has 1 B at 1.38 Å, 2 Li at 2.00 and 2.01 Å and 2 Sr at 2.52 and 2.70 Å. O2 has 1 B at 1.38 Å, 2 Li at 1.95 and 2.11 Å and 2 Sr at 2.50 and 2.56 Å. O3 has 1 B at 1.37 Å, 1 Li at 2.17 Å and 3 Sr (1 at 2.52, 1 at 2.53 and 1 at 2.69 Å). The shortest Li–B distance is 2.35 Å, Li–Li 2.82 Å, Sr–B 3.00 Å, Li–Sr 3.17 Å and Sr–Sr 3.84 Å.", "Formation energy: −2.868 eV per atom, from bcc Li (space group Im-3m), fcc Sr (space group Fm-3m, ferromagnetic in the lowest state that our search found in r²SCANh, unlike the real metal; the moments lower it by about 15 meV per atom), α-rhombohedral B (space group R-3m) and O₂ molecules.", "Magnetism: no moments.", "r²SCAN had relaxed the crystal to 11.70 Å³ per atom.", "Band gap (r²SCANh): 6.04 eV, indirect, from the zone-boundary point k = (0.5, 0, 0) to Γ. The least direct gap is 6.29 eV, at a point near k = (0.02, 0, 0.06). On this structure r²SCAN's gap is 5.18 eV, and its least direct gap is 5.43 eV. Here k is in the reciprocal axes of the conventional cell."]}, "run_times": {"this_calculation": ["The learned potential PET-MAD, first guess at the structure, which DFT may not use (24 atoms): 10 s on 4 vCPUs (Intel Xeon).", "r²SCAN single point, 2 runs (24 atoms): 4 s (12 k-points) and 12 s (36 k-points, spin-polarised) on 4 vCPUs (AMD EPYC).", "r²SCAN single point, 2 runs (24 atoms, 150 k-points): 7 s each on 16 vCPUs (AMD EPYC).", "r²SCAN relaxation (24 atoms, 36 k-points, 6 steps): 6 s on 16 vCPUs (AMD EPYC).", "r²SCANh relaxation (24 atoms, 12 k-points, 5 steps): 26 s on 16 vCPUs (Intel Xeon).", "r²SCAN single point with band energies (24 atoms, 36 k-points, bands at 89 k-points): 12 s on 16 vCPUs (Intel Xeon).", "r²SCAN single point with band energies, 2 runs (24 atoms, 36 k-points): 8 s (bands at 10 k-points) and 8 s (bands at 11 k-points) on 4 vCPUs (AMD EPYC).", "r²SCANh single point with band energies (24 atoms, 3×3×3 k-mesh, bands at 2 k-points): 17 s on 16 vCPUs (AMD EPYC).", "Together these used 23 vCPU-minutes."]}}